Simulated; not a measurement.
{"formula": "Sr5Si4", "space_group": "C2/m", "property": "electric field gradients and quadrupole couplings", "method": {"name": "r²SCAN", "program": "dft", "known_error": "In our tests on 74 crystals, 83 quadrupole couplings of various elements lay typically 10% from the measured ones, and within 25% four times in five, though small ones can be far off."}, "notes": ["The gradients are for atoms at rest. Vzz is the tensor's principal value of largest size. A coupling is the size of eQVzz/h, for the isotope's tabulated quadrupole moment Q (Stone, IAEA, INDC(NDS)-0833, 2021). A site's number counts its element's sites in the structure's order."], "caution": "Some of these results are doubtful; see the notes after them.", "structure": {"cell": {"a": 11.3, "b": 4.848, "c": 10.438, "beta": 111.82}, "sites": [["Sr", "2a", 0, 0, 0], ["Sr", "4i", 0.1045, 0, 0.399], ["Sr", "4i", 0.2411, 0, 0.8213], ["Si", "4i", 0.4017, 0, 0.3921], ["Si", "4i", 0.4531, 0, 0.1816]], "relaxed_in": "r²SCAN", "starting_structure": "a calculated one from the Alexandria database"}, "values": {"sites": {"Sr1": {"Vzz_1e21_V_per_m2": 16.7, "asymmetry": 0.26, "Vzz_axis": "at 89° to its shortest bond (to Si)", "isotope": "87Sr", "quadrupole_coupling_size_MHz": 123, "highest_NQR_line_MHz": 20.4}, "Sr2": {"Vzz_1e21_V_per_m2": 1.61, "asymmetry": 0.2, "Vzz_axis": "at 89° to its shortest bond (to Si)", "isotope": "87Sr", "quadrupole_coupling_size_MHz": 11.8, "highest_NQR_line_MHz": 1.97}, "Sr3": {"Vzz_1e21_V_per_m2": -1.73, "asymmetry": 0.62, "Vzz_axis": "at 60° to its shortest bond (to Si)", "isotope": "87Sr", "quadrupole_coupling_size_MHz": 12.8, "highest_NQR_line_MHz": 2.06}, "Si1": {"Vzz_1e21_V_per_m2": -3.19, "asymmetry": 0.88}, "Si2": {"Vzz_1e21_V_per_m2": -2.69, "asymmetry": 0.78}}}, "ground_state": {"method": "r²SCAN", "program": "dft", "energy_above_hull_meV_per_atom": 33, "magnetic_order": "none"}, "notes_on_the_results": {"notes": ["At Si1 and Si2, a coarser mesh of k-points may change the gradient by up to a quarter, or by 0.04 × 10²¹ V/m² where it is small.", "Where the asymmetry is near 1, Vzz's sign and axis say little."]}, "run_times": {"this_property": ["r²SCAN single point with electric field gradients, 2 runs (9 atoms): 13 s (800 k-points) and 24 s (1,512 k-points) on 16 vCPUs (AMD EPYC)."]}}